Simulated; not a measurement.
{"formula": "La2NiCoO6", "space_group": "R-3", "property": "refractive index and optical absorption", "method": {"name": "r²SCAN+U by independent particles, moved to HSE06's gap, without excitons, local fields, phonons or spin–orbit coupling", "program": "dft", "known_error": "We have no test on magnets, and in our tests on 54 other crystals with direct gaps over 1.2 eV, it missed the refractive index measured below the gap by 3% on average."}, "notes": ["In a magnet one shift for all transitions is crude, and those within an ion's own shell, which colour many such crystals, are missing. r²SCAN+U misplaces the f levels of La, so the transitions from or to them are unreliable.", "HSE06 can hold up moments and open a false gap in a compound that is really a metal, as many with one d electron or a mixed valence are.", "The onsets share the error of HSE06's gap. In our tests on 44 magnetic insulators of 3d metals, HSE06 missed the measured gap, mostly an edge of absorption, by 0.7 eV on average, and was usually too wide.", "Coordinates of k are in the reciprocal axes of the conventional cell.", "The remaining notes are on the crystal's structure and ground state.", "In our tests on oxides, the gap in r²SCAN with a U missed measured ones by 0.5 eV on average, and was about as often too wide as too narrow.", "r²SCAN+U can choose the wrong magnetic order, or give one to a crystal that really has none."], "structure": {"cell": {"a": 5.495, "c": 13.142}, "sites": [["La", "6c", 0, 0, 0.2503], ["Ni", "3a", 0, 0, 0], ["Co", "3b", 0, 0, 0.5], ["O", "18f", 0.0114, 0.4486, 0.2488]], "relaxed_in": "r²SCAN+U (U = 2.4 eV on Ni and 2.3 eV on Co)", "starting_structure": "a calculated one from the Materials Project"}, "values": {"refractive_index_at_long_wavelengths": 2.91, "electronic_permittivity": 8.48, "refractive_index_at_589_nm": 3.21, "refractive_index_at_589_nm_by_polarisation": {"across c": 3.27, "along c": 3.1}, "birefringence_at_long_wavelengths": 0.028, "birefringence_at_589_nm": 0.166, "abbe_number": null, "onset_of_direct_absorption_at_1_per_μm_eV": 1.91, "onset_above_band_gap_eV": 0.65, "onset_of_direct_absorption_at_10_per_μm_eV": 1.96, "direct_absorption_at_589_nm_per_μm": 65, "efficiency_of_an_ideal_solar_cell_0.5_μm_thick_by_direct_absorption_percent": 14.4}, "ground_state": {"method": "r²SCAN+U", "program": "dft", "energy_above_hull_meV_per_atom": 0, "magnetic_order": "ferromagnetic"}, "notes_on_the_results": {"notes": ["Every transition is moved up by 0.80 eV, which makes the least direct gap 1.91 eV, as in HSE06. The band gap in HSE06 is 1.26 eV, and without phonons nothing is absorbed between the two.", "The transition across r²SCAN+U's least direct gap, at the zone-boundary point k = (0.5, 0, 0.5), is weak: its Kane energy 2|p|²/m is 0.98 eV, as a mean over polarisations (1.4 across c and 0.24 along c). No transition at that point up to 3.0 eV higher has a mean Kane energy of 1 eV. But absorption is strong just above that gap, so the transition across the least direct gap doesn't describe the edge.", "The polarisations' onsets lie close together: their spread, from where one reaches 1 per μm to where all do, is 0.01 eV.", "Up to 9 eV, the mean ε₂, smoothed, has peaks of 19 at 2.1 eV, 4.5 at 4.3 eV and 5.4 at 7.3 eV.", "Light of 589 nm lies above the direct gap, so the index there is the real part of a complex one, which we haven't tested and which can change fast with the wavelength. The mean index doesn't rise from 656 nm to 486, where it is 4.61 and 2.48, so it has no Abbe number.", "Sunlight (AM1.5G) offers 37.0 mA/cm² above the band gap of 1.26 eV, of which a film 500 nm thick on a mirror, with no reflection at its front, absorbs 16.6 by direct transitions. With only the radiative loss of a perfect absorber with that gap, a film's efficiency would be 14.4%. With so indirect a gap a real film also absorbs with a phonon's help, as silicon does, and could be far more efficient."]}, "run_times": {"this_property": ["HSE06 single point with band energies (10 atoms, 4×4×4 k-mesh, bands at 2 k-points, spin-polarised): 21 s on 16 vCPUs (Intel Xeon 6975P-C).", "r²SCAN+U single point with independent-particle optics, 2 runs (10 atoms, 8×8×8 k-mesh, spin-polarised): 34 s (1 k-point for the optics, 48 empty bands) and 3.1 min (61 empty bands) on 16 vCPUs (AMD EPYC).", "Together these used 64 vCPU-minutes."]}}